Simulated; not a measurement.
{"material": "I4/mcm Hf₂Si(101) on I4/mmm VNi₃(112)", "family": "joints between two conductors", "design": {"substrate": "VNi3", "film": "Hf2Si", "fit": 1}, "method": "One abrupt interface between two stoichiometric slabs in vacuum, at 0 K, with the film strained to the substrate. Indices are on the axes of each space group's standard setting. Each crystal was relaxed beforehand in r²SCAN+rVV10 in VASP. The learned potential PET-MAD ranked its faces and endings, and with D3 chose the arrangement, and but for magnetic metals and some other magnets set the film's thinning and inner displacements and each slab's far face, which DFT holds as they are. r²SCAN+rVV10 in our DFT code (PAW, 480 eV, dipole correction) relaxed up to 6 Å on each side of the interface, and the same atoms of each slab alone, for up to three pairs of endings. The values are those of the pair with the highest work of separation less the cost of its two cuts, which is the potential's less what the bare slabs gain in DFT.", "check_against_measurements": {"summary": "The works were compared with published values for 30 pairs. The 6 pairs of solid elements, whose values rest on estimated surface energies, were 0.27 J/m² off (root mean square), but the 24 of a metal on a carbide, nitride or boride, mostly measured as liquid drops and then raised by 28% (the median by which the solid metals' calculated surface energies exceed their liquids' measured surface tensions), were 1.3 J/m² too high on average, and their differences hardly beat predicting none (1.15 against 1.26 J/m²). The work functions of 41 faces, nearly all of elements, were 0.31 eV off, and 0.11 eV too low on average. Works between other compounds, and the distance, are unchecked. About a fifth of the library was added after this comparison: most of its magnets, ordered alloys and semimetals, every crystal of over 24 atoms, and those with Pr, Nd or a noble gas.", "properties": {"work of separation": {"bar": "missed, with an error in a change of 1.18 J/m², against a bar of 0.45 and 1.44 for predicting no change", "least_change_taken_as_resolved": "1.45 J/m²"}, "contact potential": {"bar": "missed, with an error in a change of 0.41 eV, against a bar of 0.30 and 0.82 for predicting no change", "least_change_taken_as_resolved": "0.45 eV"}}}, "warnings": ["Nothing tests how far the two crystals would react in time, or whether this interface could be grown. Other faces, endings or oxygen contents can give very different values."], "substrate": {"formula": "VNi3", "space_group": "I4/mmm", "lattice_lengths_A": [3.484, 3.484, 7.109], "face": "(112)", "cells_in_the_ending": 1, "outer_planes_before_relaxing": "VNi₃, VNi₃ at 2.0 Å", "on_the_relaxed_bare_face": "each element's outermost atom lies at a depth of 0.0 Å for Ni and 0.1 Å for V", "bare_work_function_eV": 5.16}, "film": {"formula": "Hf2Si", "space_group": "I4/mcm", "lattice_lengths_A": [6.538, 6.538, 5.157], "face": "(101)", "cells_in_the_ending": 1, "outer_planes_before_relaxing": "Hf, Si at 0.4 Å, Hf at 0.8 Å, Hf at 2.0 Å", "on_the_relaxed_bare_face": "each element's outermost atom lies at a depth of 0.0 Å for Hf and 0.2 Å for Si", "note": "The lattice lengths are the unstrained crystal's, and the bare levels the strained film's.", "bare_work_function_eV": 3.52}, "fit": "3 cells of Hf₂Si(101) on 4 of VNi₃(112), with [10-1] along [11-1], in 85.2 Å² and 150 atoms; the film is strained by +3.9% and +0.5% in the plane and −0.7% along its normal", "values": {"work_of_separation_J_per_m2": 4.3, "shortest_distance_across_A": 2.27, "contact_potential_eV": -1.63}, "standard_errors": {}, "definitions": {"work_of_separation_J_per_m2": "The energy to part the interface into two relaxed slabs, with the film still strained.", "shortest_distance_across_A": "The shortest distance between an atom of the substrate and one of the film.", "contact_potential_eV": "The film's work function less the substrate's, on the bare faces that join."}, "search": ["the learned potential PET-MAD, with D3's dispersion, relaxed 32 placings, and has a work of separation of 4.54 J/m² for this one", "VNi₃ ends, before relaxing and in one cell of its face, in VNi₃, VNi₃ at 2.0 Å", "Hf₂Si ends, before relaxing and in one cell of its face, in Hf, Si at 0.4 Å, Hf at 0.8 Å, Hf at 2.0 Å"], "other_endings": [], "bonding": "shortest distance across 2.27 Å (Si–Ni, the film's atom first); contacts within 1.17 times their covalent radii and 0.7 Å of both atoms' shortest: Si–Ni 7.0 per nm² at 2.27–2.71 Å, Hf–Ni 22.3 per nm² at 2.31–3.09 Å, Si–V 3.5 per nm² at 2.42–2.81 Å, Hf–V 4.7 per nm² at 2.84–3.00 Å", "structure": {"cell_A": [[-8.65, 0.0, 0.0], [-4.325, -9.854, 0.0], [0.0, 0.0, 35.84]], "symbols": "V Ni Ni Ni V Ni Ni Ni V Ni Ni Ni V Ni Ni Ni V Ni Ni Ni V Ni Ni Ni V Ni Ni Ni V Ni Ni Ni V Ni Ni Ni V Ni Ni Ni V Ni Ni Ni V Ni Ni Ni V Ni Ni Ni V Ni Ni Ni V Ni Ni Ni V Ni Ni Ni V Ni Ni Ni V Ni Ni Ni V Ni Ni Ni V Ni Ni Ni V Ni Ni Ni V Ni Ni Ni V Ni Ni Ni V Ni Ni Ni Hf Si Hf Hf Si Hf Hf Si Hf Hf Si Hf Hf Si Hf Hf Si Hf Hf Si Hf Hf Si Hf Hf Si Hf Hf Si Hf Hf Si Hf Hf Si Hf Hf Si Hf Hf Si Hf Hf Si Hf Hf Si Hf Hf Si Hf Hf Si Hf", "substrate_atoms": 96, "positions_from_the_learned_potential_A": [[-6.99, -2.46, 6.72], [-7.01, -4.93, 6.63], [-4.85, -3.71, 6.66], [-4.85, -1.21, 6.66], [-5.61, -4.93, 8.6], [-5.59, -2.46, 8.63], [-7.75, -1.24, 8.66], [-7.75, -3.69, 8.66], [-8.51, -2.46, 10.68], [-8.52, -4.93, 10.67], [-6.35, -3.7, 10.66], [-6.35, -1.23, 10.66], [-7.12, -4.94, 12.68], [-7.12, -2.47, 12.67], [-4.98, -1.24, 12.65], [-4.96, -3.7, 12.71], [-5.69, -2.42, 14.71], [-5.7, -4.96, 14.74], [-7.89, -3.71, 14.65], [-7.9, -1.25, 14.69], [-8.63, -4.88, 16.7], [-8.41, -2.58, 17.86], [-6.55, -1.19, 16.75], [-6.5, -3.62, 16.53], [-2.67, -2.46, 6.72], [-2.69, -4.93, 6.63], [-9.18, -3.71, 6.66], [-9.18, -1.21, 6.66], [-9.93, -4.93, 8.6], [-1.27, -2.46, 8.63], [-3.43, -1.24, 8.66], [-3.43, -3.69, 8.66], [-4.19, -2.46, 10.68], [-4.2, -4.93, 10.67], [-2.03, -3.7, 10.66], [-2.03, -1.23, 10.66], [-2.81, -4.92, 12.7], [-2.8, -2.47, 12.69], [-0.64, -1.24, 12.66], [-9.29, -3.71, 12.66], [-1.34, -2.52, 14.67], [-10.05, -4.9, 14.76], [-3.56, -3.67, 14.8], [-3.62, -1.23, 14.63], [-4.28, -4.98, 16.79], [-4.35, -2.4, 16.95], [-2.15, -1.25, 16.37], [-2.12, -3.62, 16.9], [-6.99, -7.39, 6.72], [-7.01, -9.85, 6.63], [-4.85, -8.64, 6.66], [-4.85, -6.14, 6.66], [-1.28, -0.0, 8.6], [-5.59, -7.39, 8.63], [-7.75, -6.17, 8.66], [-7.75, -8.62, 8.66], [-8.51, -7.39, 10.68], [-8.52, -9.85, 10.67], [-6.35, -8.62, 10.66], [-6.35, -6.16, 10.66], [-7.15, -9.85, 12.64], [-7.13, -7.39, 12.7], [-4.96, -6.16, 12.71], [-4.97, -8.61, 12.65], [-5.72, -7.4, 14.76], [-5.73, -9.82, 14.6], [-7.9, -8.63, 14.71], [-7.88, -6.16, 14.73], [-8.69, -9.85, 16.73], [-8.7, -7.46, 16.74], [-6.51, -6.21, 16.83], [-6.52, -8.7, 16.79], [-11.32, -7.39, 6.72], [-11.34, -9.85, 6.63], [-9.18, -8.64, 6.66], [-9.18, -6.14, 6.66], [-5.61, -0.0, 8.6], [-9.91, -7.39, 8.63], [-3.43, -6.17, 8.66], [-12.08, -8.62, 8.66], [-4.19, -7.39, 10.68], [-12.85, -9.85, 10.67], [-10.68, -8.62, 10.66], [-10.68, -6.16, 10.66], [-7.15, -0.01, 12.65], [-11.45, -7.37, 12.67], [-9.28, -6.15, 12.69], [-9.29, -8.62, 12.68], [-10.04, -7.36, 14.69], [-5.73, -0.03, 14.64], [-12.25, -8.61, 14.62], [-3.54, -6.15, 14.72], [-4.41, -9.84, 16.62], [-4.28, -7.4, 16.78], [-10.8, -6.08, 16.78], [-10.85, -8.67, 16.46], [-9.49, -8.99, 29.21], [-7.75, -0.28, 29.05], [-6.01, -9.03, 28.51], [-3.48, -1.23, 27.38], [-6.13, -0.21, 26.94], [-8.79, -1.24, 26.6], [-6.14, -9.03, 25.33], [-4.45, -0.22, 24.96], [-2.78, -2.46, 24.55], [-8.82, -1.22, 23.34], [-2.81, -0.18, 22.91], [-5.44, -1.22, 22.57], [-2.82, -2.49, 21.33], [-1.14, -0.18, 20.94], [-8.11, -9.0, 20.48], [-5.5, -1.32, 19.22], [-8.07, -0.35, 18.91], [-2.13, -1.3, 18.69], [-9.49, -2.42, 29.21], [-3.43, -3.56, 29.05], [-6.01, -2.46, 28.51], [-7.8, -4.52, 27.38], [-1.8, -3.49, 26.94], [-4.46, -4.53, 26.6], [-6.14, -2.46, 25.33], [-8.78, -3.5, 24.96], [-7.1, -5.75, 24.55], [-4.48, -4.53, 23.34], [-7.13, -3.49, 22.96], [-9.77, -4.52, 22.58], [-7.16, -5.77, 21.31], [-5.46, -3.47, 21.0], [-8.14, -2.46, 20.64], [-9.85, -4.54, 19.29], [-3.75, -3.55, 18.88], [-6.48, -4.45, 18.77], [-5.16, -5.7, 29.21], [-7.75, -6.85, 29.05], [-10.34, -5.75, 28.51], [-3.48, -7.8, 27.38], [-6.13, -6.78, 26.94], [-8.79, -7.81, 26.6], [-10.47, -5.75, 25.33], [-4.45, -6.79, 24.96], [-11.43, -9.03, 24.55], [-8.81, -7.81, 23.32], [-11.46, -6.78, 22.92], [-5.44, -7.8, 22.56], [-11.46, -9.07, 21.29], [-9.8, -6.77, 20.95], [-3.83, -5.77, 20.55], [-5.46, -7.86, 19.07], [-8.04, -6.68, 18.76], [-10.72, -7.82, 18.66]], "relaxed_positions_A": [[-6.99, -2.46, 6.72], [-7.01, -4.93, 6.63], [-4.85, -3.71, 6.66], [-4.85, -1.21, 6.66], [-5.61, -4.93, 8.6], [-5.59, -2.46, 8.63], [-7.75, -1.24, 8.66], [-7.75, -3.69, 8.66], [-8.51, -2.46, 10.68], [-8.52, -4.93, 10.67], [-6.35, -3.7, 10.66], [-6.35, -1.23, 10.66], [-7.11, -4.94, 12.68], [-7.12, -2.47, 12.68], [-4.96, -1.24, 12.65], [-4.95, -3.7, 12.72], [-5.69, -2.41, 14.73], [-5.7, -4.95, 14.75], [-7.88, -3.7, 14.67], [-7.88, -1.24, 14.72], [-8.63, -4.87, 16.73], [-8.41, -2.58, 17.86], [-6.53, -1.16, 16.81], [-6.49, -3.6, 16.55], [-2.67, -2.46, 6.72], [-2.69, -4.93, 6.63], [-9.18, -3.71, 6.66], [-9.18, -1.21, 6.66], [-9.93, -4.93, 8.6], [-1.27, -2.46, 8.63], [-3.43, -1.24, 8.66], [-3.43, -3.69, 8.66], [-4.19, -2.46, 10.68], [-4.2, -4.93, 10.67], [-2.03, -3.7, 10.66], [-2.03, -1.23, 10.66], [-2.8, -4.91, 12.7], [-2.79, -2.47, 12.72], [-0.63, -1.23, 12.67], [-9.29, -3.7, 12.67], [-1.32, -2.5, 14.7], [-10.05, -4.9, 14.75], [-3.55, -3.67, 14.81], [-3.61, -1.21, 14.66], [-4.26, -4.97, 16.81], [-4.34, -2.41, 16.96], [-2.15, -1.23, 16.41], [-2.1, -3.62, 16.9], [-6.99, -7.39, 6.72], [-7.01, -9.85, 6.63], [-4.85, -8.64, 6.66], [-4.85, -6.14, 6.66], [-1.28, -0.0, 8.6], [-5.59, -7.39, 8.63], [-7.75, -6.17, 8.66], [-7.75, -8.62, 8.66], [-8.51, -7.39, 10.68], [-8.52, -9.85, 10.67], [-6.35, -8.62, 10.66], [-6.35, -6.16, 10.66], [-7.14, -9.85, 12.65], [-7.12, -7.39, 12.7], [-4.96, -6.16, 12.71], [-4.97, -8.61, 12.65], [-5.71, -7.39, 14.76], [-5.73, -9.81, 14.61], [-7.89, -8.63, 14.74], [-7.87, -6.15, 14.73], [-8.67, -9.83, 16.86], [-8.7, -7.44, 16.75], [-6.49, -6.2, 16.83], [-6.51, -8.68, 16.82], [-11.32, -7.39, 6.72], [-11.34, -9.85, 6.63], [-9.18, -8.64, 6.66], [-9.18, -6.14, 6.66], [-5.61, -0.0, 8.6], [-9.91, -7.39, 8.63], [-3.43, -6.17, 8.66], [-12.08, -8.62, 8.66], [-4.19, -7.39, 10.68], [-12.85, -9.85, 10.67], [-10.68, -8.62, 10.66], [-10.68, -6.16, 10.66], [-7.13, -0.01, 12.66], [-11.44, -7.37, 12.67], [-9.28, -6.14, 12.69], [-9.28, -8.62, 12.68], [-10.02, -7.36, 14.69], [-5.72, -0.02, 14.65], [-12.24, -8.61, 14.63], [-3.53, -6.15, 14.73], [-4.43, -9.84, 16.63], [-4.27, -7.38, 16.79], [-10.79, -6.08, 16.79], [-10.84, -8.67, 16.48], [-9.46, -9.01, 29.23], [-7.73, -0.3, 29.08], [-5.99, -9.06, 28.54], [-3.45, -1.26, 27.41], [-6.1, -0.23, 26.97], [-8.76, -1.27, 26.63], [-6.12, -9.06, 25.36], [-4.43, -0.24, 24.98], [-2.75, -2.49, 24.58], [-8.78, -1.25, 23.35], [-2.78, -0.2, 22.93], [-5.42, -1.24, 22.59], [-2.8, -2.52, 21.35], [-1.13, -0.2, 20.96], [-8.11, -9.03, 20.48], [-5.48, -1.34, 19.24], [-8.03, -0.35, 18.91], [-2.11, -1.34, 18.72], [-9.46, -2.44, 29.23], [-3.4, -3.59, 29.08], [-5.99, -2.49, 28.54], [-7.78, -4.54, 27.41], [-1.78, -3.52, 26.97], [-4.44, -4.55, 26.63], [-6.12, -2.49, 25.36], [-8.75, -3.53, 24.98], [-7.08, -5.77, 24.58], [-4.45, -4.55, 23.34], [-7.1, -3.51, 22.98], [-9.75, -4.55, 22.59], [-7.12, -5.79, 21.32], [-5.44, -3.5, 21.01], [-8.13, -2.48, 20.64], [-9.82, -4.54, 19.29], [-3.73, -3.57, 18.91], [-6.47, -4.45, 18.76], [-5.14, -5.73, 29.23], [-7.73, -6.87, 29.08], [-10.31, -5.77, 28.54], [-3.45, -7.83, 27.41], [-6.1, -6.8, 26.97], [-8.76, -7.84, 26.63], [-10.44, -5.77, 25.36], [-4.43, -6.81, 24.98], [-11.4, -9.06, 24.58], [-8.77, -7.83, 23.32], [-11.42, -6.8, 22.95], [-5.42, -7.81, 22.57], [-11.44, -9.09, 21.3], [-9.78, -6.79, 20.95], [-3.8, -5.79, 20.58], [-5.46, -7.86, 19.1], [-8.02, -6.69, 18.78], [-10.73, -7.84, 18.66]], "largest_force_eV_per_A": 0.014}, "run_times": ["structure search with the learned potential PET-MAD and D3 (150 atoms): 292 s on 16 vCPUs (AMD EPYC).", "r²SCAN+rVV10 relaxation of a slab in our DFT code, 3 runs (54 to 150 atoms): 126 to 1,158 s each on 16 vCPUs (Intel Xeon).", "r²SCAN+rVV10 single point of a slab in our DFT code, 3 runs (54 to 150 atoms): 124 to 491 s each on 16 vCPUs (AMD EPYC, Intel Xeon)."]}